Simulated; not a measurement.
{"formula": "Y3RuZn", "space_group": "Fmmm", "property": "electric field gradients and quadrupole couplings", "method": {"name": "r²SCAN", "program": "dft", "known_error": "In our tests on 74 crystals, 83 quadrupole couplings of various elements lay typically 10% from the measured ones, and within 25% four times in five, though small ones can be far off."}, "notes": ["The gradients are for atoms at rest. Vzz is the tensor's principal value of largest size. A coupling is the size of eQVzz/h, for the isotope's tabulated quadrupole moment Q (Stone, IAEA, INDC(NDS)-0833, 2021). A site's number counts its element's sites in the structure's order."], "caution": "Some of these results are doubtful; see the notes after them.", "structure": {"cell": {"a": 6.388, "b": 9.487, "c": 15.711}, "sites": [["Y", "8i", 0, 0, 0.1964], ["Y", "16m", 0, 0.1863, 0.3946], ["Ru", "8f", 0.25, 0.25, 0.25], ["Zn", "8g", 0.1906, 0, 0]], "relaxed_in": "r²SCAN", "starting_structure": "a calculated one from the Alexandria database"}, "values": {"sites": {"Y1": {"Vzz_1e21_V_per_m2": 4.11, "asymmetry": 0.5}, "Y2": {"Vzz_1e21_V_per_m2": 4.98, "asymmetry": 0.18}, "Ru": {"Vzz_1e21_V_per_m2": -12.1, "asymmetry": 0.35, "isotope": "101Ru", "quadrupole_coupling_size_MHz": 134, "highest_NQR_line_MHz": 39.3}, "Zn": {"Vzz_1e21_V_per_m2": -0.29, "asymmetry": 0.89, "Vzz_axis": "along b", "isotope": "67Zn", "quadrupole_coupling_size_MHz": 0.863, "highest_NQR_line_MHz": 0.233}}}, "ground_state": {"method": "r²SCAN", "program": "dft", "energy_above_hull_meV_per_atom": 31, "magnetic_order": "none"}, "notes_on_the_results": {"notes": ["At Y1, Y2 and Ru, a coarser mesh of k-points may change the gradient by up to a quarter, or by 0.04 × 10²¹ V/m² where it is small.", "Where the asymmetry is near 1, Vzz's sign and axis say little."]}, "run_times": {"this_property": ["r²SCAN single point with electric field gradients, 2 runs (10 atoms): 15 s (768 k-points) and 26 s (2,025 k-points) on 16 vCPUs (AMD EPYC)."]}}